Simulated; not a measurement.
{"formula": "AgBSe2", "space_group": "C2/c", "property": "electric field gradients and quadrupole couplings", "method": {"name": "r²SCAN+rVV10", "program": "dft", "known_error": "In our tests on 74 crystals, 83 quadrupole couplings of various elements lay typically 10% from the measured ones, and within 25% four times in five, though small ones can be far off."}, "notes": ["The gradients are for atoms at rest. Vzz is the tensor's principal value of largest size. A coupling is the size of eQVzz/h, for the isotope's tabulated quadrupole moment Q (Stone, IAEA, INDC(NDS)-0833, 2021).", "The remaining notes are on the crystal's structure and ground state.", "r²SCAN+rVV10 puts Cu's and Ag's filled d levels too high, so such a compound's gap is typically 0.6 to 1.1 eV too narrow, and can close."], "caution": "The crystal's structure or ground state is in some doubt; see the notes after the results.", "structure": {"cell": {"a": 8.264, "b": 8.425, "c": 5.49, "beta": 124.55}, "sites": [["Ag", "4e", 0, 0.0447, 0.25], ["B", "4e", 0, 0.492, 0.25], ["Se", "8f", 0.16, 0.3693, 0.6454]], "relaxed_in": "r²SCAN+rVV10", "starting_structure": "a calculated one from the Alexandria database"}, "values": {"sites": {"Ag": {"Vzz_1e21_V_per_m2": -11.0, "asymmetry": 0.1}, "B": {"Vzz_1e21_V_per_m2": -0.117, "asymmetry": 0.11, "Vzz_axis": "at 30° to its shortest bond (to Se)", "isotope": "11B", "quadrupole_coupling_size_MHz": 0.115, "highest_NQR_line_MHz": 0.058}, "Se": {"Vzz_1e21_V_per_m2": -19.5, "asymmetry": 0.57}}}, "ground_state": {"method": "r²SCAN+rVV10", "program": "dft", "energy_above_hull_meV_per_atom": 86, "magnetic_order": "none"}, "notes_on_the_results": {"notes": ["By Löwdin's projections, B's p orbital along the axis of Vzz holds 0.77 electrons, and the two across it 0.77 each on average. These counts move charge from anions to cations, so they compare only between sites with like neighbours, and to about 0.03 electron. In our tests an imbalance of under 0.2 electron followed the gradient poorly.", "The remaining notes are on the crystal's structure and ground state.", "The crystal's relaxation moved far from the starting structure.", "Another structure of this formula, one built by analogy with a form of CuBSe₂, in space group I-42d, lies 41 meV per atom below the crystal."]}, "run_times": {"this_property": ["r²SCAN+rVV10 single point with electric field gradients (8 atoms, 252 k-points): 17 s on 4 vCPUs (AMD EPYC).", "r²SCAN+rVV10 single point (8 atoms, 252 k-points): 25 s on 4 vCPUs (AMD EPYC).", "Together these used 2.8 vCPU-minutes."]}}